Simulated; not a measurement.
{"material": "amorphous Al₀.₉In₀.₁O₁.₅ on GaN", "family": "amorphous insulators on GaN and silicon carbide", "design": {"channel": "GaN", "host": "Al", "guest": "In", "share": 0.1, "nitrogen": 0}, "what": "one cell of amorphous Al₀.₉In₀.₁O₁.₅", "formula": "Al45In5O75", "method": "Quenched from the melt with the learned potential PET-MAD, which also gave the vibrations, and relaxed with its cell in r²SCAN (our DFT code). The gap with vibrations is from one snapshot, so its difference from the gap at rest is noisy. A gap is at Γ. It passes over one filled level for every 20 anions, and up to as many empty ones that are spread over fewer than ten atoms. Our DFT code is version 0.2.0, and VASP is version 6.6.1, in our patched build r10. PET-MAD gives forces in two ways, as the gradient of its energy and by a quicker direct prediction, which needn't agree with it. This cell was quenched with the gradient, and the glasses in the method's own check against measurements with the direct forces. The optical permittivity is from r²SCAN in VASP.", "check_against_measurements": {"summary": "Barriers for holes were compared with 18 photoemission values from three groups, mostly of simple oxides on GaN. A change of insulator within one group's values was 0.63 eV off, against 1.03 eV for predicting no change, but among the metal oxides alone it was hardly better than predicting no change. Barriers for electrons failed the same check (1.6 eV off, no better than no change), and oxynitrides, the interface's own dipole and the other properties are unchecked.", "properties": {"barrier for holes": {"bar": "missed, with an error in a change of 0.63 eV, where 0.5 was allowed and predicting no change gives 1.03", "least_change_taken_as_resolved": "0.65 eV"}}, "failed": {"barrier for electrons": "an error in a change of 1.63 eV, against a bar of 0.50 and 1.60 for predicting no change"}}, "known_limit": "Against 12 measured cases on GaN and SiC, ten of this method's conduction edges were within about 0.8 eV, as often high as low. MgO's was about 3 eV too low, and that of an oxide of Al and Ti 1.5 eV too high. So a change in the barrier for electrons between insulators was no better than predicting none.", "caveats": ["By our own rule, a cell is partly crystallised if its cations' strongest Bragg peak is over half a perfect crystal's. Glassy ones have 0.15 to 0.4 of it, and some lie between.", "The hybrid's gaps of these glasses can miss those of real films by about 2 eV either way. Silica's is 9.9 eV against a measured 8.9 (Afanas'ev and Stesmans, 2000), and MgO's barriers on GaN are 2.3 eV for holes and 0.1 for electrons, against a measured 1.2 and 2.8 (Supardan and colleagues, 2019)."], "quench_ps": 13.8, "partly_crystallised": false, "density_g_cm3": 3.589, "optical_permittivity_zz": 2.914, "gap_ev": {"r2scan": 3.822, "hse06": 4.896, "dielectric_dependent_pbe0": 6.567, "dielectric_dependent_pbe0_with_vibrations": 6.291}, "cations": {"Al": {"anions_around": 4.6, "median_bond_angstrom": 1.814}, "In": {"anions_around": 5.8, "median_bond_angstrom": 2.139}}, "largest_force_left_ev_angstrom": 0.043, "structure_from_learned_potential": {"lattice_angstrom": [[11.163, 0.0, 0.0], [0.0, 11.163, 0.0], [0.0, 0.0, 11.163]], "sites_fractional": [["O", 0.2024, 0.9323, 0.1171], ["O", 0.8982, 0.2953, 0.0739], ["O", 0.8985, 0.5993, 0.6248], ["O", 0.4408, 0.3079, 0.66], ["Al", 0.5813, 0.287, 0.2963], ["Al", 0.1302, 0.5519, 0.16], ["Al", 0.9501, 0.4399, 0.653], ["Al", 0.1214, 0.2119, 0.848], ["O", 0.2933, 0.2228, 0.8038], ["O", 0.243, 0.7933, 0.8034], ["Al", 0.6712, 0.8247, 0.1871], ["Al", 0.8794, 0.5716, 0.2912], ["In", 0.0516, 0.7787, 0.8061], ["O", 0.9444, 0.189, 0.8703], ["O", 0.886, 0.4303, 0.7922], ["O", 0.0277, 0.9226, 0.3166], ["O", 0.3765, 0.7586, 0.063], ["Al", 0.5918, 0.2696, 0.981], ["Al", 0.4708, 0.8633, 0.9927], ["Al", 0.9535, 0.1507, 0.1178], ["O", 0.0857, 0.3567, 0.9125], ["Al", 0.9194, 0.3363, 0.9099], ["Al", 0.6302, 0.0842, 0.7501], ["Al", 0.4075, 0.6021, 0.0286], ["O", 0.2252, 0.4381, 0.2185], ["Al", 0.3519, 0.1614, 0.6617], ["Al", 0.7705, 0.3783, 0.1085], ["Al", 0.3569, 0.7417, 0.5116], ["O", 0.3994, 0.0635, 0.5024], ["O", 0.6319, 0.3122, 0.1451], ["O", 0.7984, 0.0749, 0.4671], ["O", 0.2399, 0.0029, 0.6592], ["O", 0.2571, 0.2332, 0.5442], ["Al", 0.3307, 0.9175, 0.7639], ["O", 0.6219, 0.6973, 0.2681], ["In", 0.916, 0.7195, 0.0431], ["O", 0.6094, 0.1188, 0.2784], ["O", 0.7231, 0.3897, 0.9574], ["Al", 0.366, 0.4875, 0.3112], ["In", 0.5309, 0.7033, 0.7379], ["O", 0.6691, 0.1946, 0.6286], ["O", 0.1673, 0.7043, 0.2167], ["O", 0.0141, 0.7093, 0.4135], ["Al", 0.5018, 0.9528, 0.5711], ["Al", 0.5592, 0.7022, 0.4155], ["Al", 0.8933, 0.8354, 0.3405], ["Al", 0.2333, 0.9943, 0.4937], ["O", 0.7392, 0.0062, 0.8566], ["Al", 0.5254, 0.0637, 0.157], ["O", 0.9429, 0.0207, 0.0265], ["O", 0.3737, 0.9597, 0.9133], ["O", 0.8931, 0.0194, 0.6837], ["O", 0.4939, 0.8412, 0.4514], ["O", 0.5473, 0.9095, 0.1307], ["O", 0.4379, 0.3211, 0.9689], ["O", 0.3212, 0.6302, 0.6254], ["O", 0.577, 0.8259, 0.8803], ["O", 0.2389, 0.0759, 0.3491], ["Al", 0.6443, 0.5153, 0.8955], ["O", 0.467, 0.055, 0.7158], ["Al", 0.4003, 0.3625, 0.8198], ["Al", 0.7308, 0.8533, 0.9044], ["Al", 0.9543, 0.7324, 0.5542], ["O", 0.8711, 0.7873, 0.8668], ["O", 0.0513, 0.9724, 0.8321], ["O", 0.8847, 0.7189, 0.2303], ["O", 0.544, 0.4433, 0.7976], ["Al", 0.7829, 0.2218, 0.5272], ["O", 0.695, 0.6195, 0.7856], ["O", 0.2406, 0.8378, 0.4472], ["O", 0.5802, 0.5785, 0.0262], ["O", 0.4271, 0.2904, 0.3383], ["O", 0.077, 0.0573, 0.5038], ["O", 0.0158, 0.5566, 0.0396], ["Al", 0.2306, 0.0666, 0.1892], ["O", 0.6842, 0.434, 0.5984], ["O", 0.0742, 0.262, 0.3943], ["O", 0.8384, 0.8296, 0.4959], ["Al", 0.1252, 0.7936, 0.3429], ["Al", 0.6016, 0.3261, 0.6972], ["O", 0.2373, 0.5792, 0.0232], ["O", 0.0961, 0.4075, 0.6058], ["Al", 0.5979, 0.5523, 0.1908], ["O", 0.8889, 0.1295, 0.2625], ["O", 0.6135, 0.2259, 0.8279], ["O", 0.7989, 0.5518, 0.4218], ["O", 0.0186, 0.4982, 0.2779], ["In", 0.28, 0.4399, 0.6044], ["Al", 0.2748, 0.6363, 0.781], ["Al", 0.0579, 0.011, 0.666], ["O", 0.4199, 0.836, 0.6535], ["Al", 0.042, 0.1027, 0.3438], ["Al", 0.898, 0.0415, 0.8512], ["Al", 0.095, 0.9739, 0.9921], ["Al", 0.797, 0.9601, 0.5763], ["O", 0.2831, 0.4647, 0.7948], ["O", 0.5598, 0.119, 0.0177], ["O", 0.1129, 0.6042, 0.8], ["Al", 0.079, 0.2496, 0.5592], ["Al", 0.2201, 0.7758, 0.0824], ["O", 0.1725, 0.1163, 0.9699], ["O", 0.083, 0.8029, 0.9981], ["Al", 0.7558, 0.0693, 0.3161], ["O", 0.4348, 0.5394, 0.1774], ["O", 0.6501, 0.9567, 0.6319], ["O", 0.5782, 0.4602, 0.3309], ["O", 0.0867, 0.1718, 0.6981], ["O", 0.3748, 0.1086, 0.1554], ["Al", 0.6926, 0.4435, 0.4386], ["Al", 0.7382, 0.5828, 0.6355], ["O", 0.9096, 0.3013, 0.5691], ["O", 0.6223, 0.6665, 0.5618], ["O", 0.4154, 0.63, 0.4057], ["Al", 0.3405, 0.1872, 0.414], ["O", 0.2562, 0.4541, 0.4257], ["O", 0.7685, 0.5128, 0.1841], ["Al", 0.1268, 0.5078, 0.9223], ["Al", 0.1288, 0.4006, 0.3415], ["In", 0.3647, 0.1418, 0.9643], ["O", 0.4126, 0.6375, 0.8663], ["O", 0.7453, 0.801, 0.0534], ["O", 0.7112, 0.2911, 0.3996], ["O", 0.7601, 0.9147, 0.2829], ["O", 0.0942, 0.1423, 0.1909], ["O", 0.0405, 0.8374, 0.6315]]}, "structure_after_r2scan": {"lattice_angstrom": [[10.993, 0.026, -0.208], [0.026, 11.064, -0.007], [-0.208, -0.007, 11.372]], "sites_fractional": [["O", 0.2064, 0.9404, 0.1205], ["O", 0.8991, 0.2913, 0.0696], ["O", 0.8977, 0.601, 0.6273], ["O", 0.4432, 0.3039, 0.6629], ["Al", 0.5835, 0.2895, 0.2943], ["Al", 0.1337, 0.5475, 0.1579], ["Al", 0.9483, 0.4383, 0.6498], ["Al", 0.111, 0.216, 0.8445], ["O", 0.293, 0.223, 0.8033], ["O", 0.2457, 0.7908, 0.7927], ["Al", 0.6701, 0.8231, 0.1847], ["Al", 0.8833, 0.5734, 0.29], ["In", 0.051, 0.781, 0.8061], ["O", 0.9347, 0.1905, 0.8605], ["O", 0.8692, 0.4289, 0.7788], ["O", 0.0297, 0.9224, 0.3173], ["O", 0.3728, 0.754, 0.0617], ["Al", 0.595, 0.2675, 0.9807], ["Al", 0.4643, 0.8591, 0.9899], ["Al", 0.9519, 0.148, 0.1183], ["O", 0.0724, 0.3621, 0.904], ["Al", 0.9014, 0.3375, 0.9025], ["Al", 0.6313, 0.0833, 0.7512], ["Al", 0.4032, 0.5943, 0.0311], ["O", 0.2279, 0.4307, 0.2205], ["Al", 0.3501, 0.1593, 0.6665], ["Al", 0.7762, 0.3794, 0.1106], ["Al", 0.3626, 0.7397, 0.5119], ["O", 0.4034, 0.064, 0.5083], ["O", 0.6357, 0.3129, 0.144], ["O", 0.795, 0.072, 0.4663], ["O", 0.2402, 0.005, 0.6571], ["O", 0.2572, 0.2324, 0.5452], ["Al", 0.3346, 0.9178, 0.7616], ["O", 0.6229, 0.6988, 0.2708], ["In", 0.9189, 0.7291, 0.0461], ["O", 0.607, 0.1207, 0.2759], ["O", 0.731, 0.3946, 0.9589], ["Al", 0.3707, 0.4822, 0.3132], ["In", 0.5208, 0.6947, 0.7375], ["O", 0.6697, 0.1927, 0.6325], ["O", 0.1691, 0.7042, 0.2173], ["O", 0.0166, 0.7076, 0.415], ["Al", 0.5044, 0.9489, 0.5715], ["Al", 0.5653, 0.7002, 0.418], ["Al", 0.8932, 0.8363, 0.3399], ["Al", 0.2333, 0.996, 0.4944], ["O", 0.7378, 0.0044, 0.8551], ["Al", 0.5247, 0.064, 0.1535], ["O", 0.9458, 0.0216, 0.0223], ["O", 0.3634, 0.9596, 0.9143], ["O", 0.8923, 0.0182, 0.6818], ["O", 0.4975, 0.8391, 0.4537], ["O", 0.5418, 0.9082, 0.1279], ["O", 0.4424, 0.3258, 0.9647], ["O", 0.3312, 0.6288, 0.6274], ["O", 0.5679, 0.8258, 0.8783], ["O", 0.2433, 0.0789, 0.3522], ["Al", 0.6411, 0.5197, 0.9016], ["O", 0.4666, 0.0509, 0.7229], ["Al", 0.4022, 0.3623, 0.8162], ["Al", 0.7251, 0.8518, 0.9037], ["Al", 0.9536, 0.7293, 0.5511], ["O", 0.8714, 0.7936, 0.8706], ["O", 0.0556, 0.9754, 0.8308], ["O", 0.8861, 0.7218, 0.2291], ["O", 0.5475, 0.446, 0.7953], ["Al", 0.7795, 0.217, 0.5307], ["O", 0.6937, 0.6252, 0.7965], ["O", 0.2426, 0.8378, 0.4491], ["O", 0.5785, 0.576, 0.0317], ["O", 0.4295, 0.2947, 0.3441], ["O", 0.0753, 0.0599, 0.5016], ["O", 0.0109, 0.5607, 0.0399], ["Al", 0.2342, 0.074, 0.1953], ["O", 0.6845, 0.4335, 0.5987], ["O", 0.071, 0.264, 0.3939], ["O", 0.8366, 0.8284, 0.4898], ["Al", 0.1268, 0.7906, 0.3441], ["Al", 0.6066, 0.3268, 0.6995], ["O", 0.2358, 0.5632, 0.0258], ["O", 0.0949, 0.4104, 0.6024], ["Al", 0.5992, 0.5523, 0.1938], ["O", 0.887, 0.1287, 0.2601], ["O", 0.6211, 0.227, 0.8305], ["O", 0.8109, 0.5459, 0.4182], ["O", 0.0221, 0.4988, 0.2713], ["In", 0.2826, 0.4381, 0.6003], ["Al", 0.2727, 0.6308, 0.779], ["Al", 0.0586, 0.012, 0.664], ["O", 0.4203, 0.8365, 0.6502], ["Al", 0.042, 0.1049, 0.3427], ["Al", 0.8975, 0.0385, 0.8472], ["Al", 0.1006, 0.9793, 0.9897], ["Al", 0.7961, 0.9566, 0.5736], ["O", 0.2832, 0.4624, 0.7833], ["O", 0.5598, 0.1176, 0.0171], ["O", 0.1097, 0.604, 0.8033], ["Al", 0.0769, 0.2501, 0.5564], ["Al", 0.2216, 0.7838, 0.0926], ["O", 0.1677, 0.127, 0.9699], ["O", 0.0899, 0.8062, 0.9969], ["Al", 0.755, 0.0706, 0.3163], ["O", 0.4342, 0.5375, 0.1804], ["O", 0.6525, 0.9555, 0.6335], ["O", 0.5842, 0.4609, 0.3304], ["O", 0.0852, 0.1741, 0.6954], ["O", 0.3753, 0.1188, 0.1541], ["Al", 0.7, 0.4438, 0.4422], ["Al", 0.739, 0.5789, 0.654], ["O", 0.9087, 0.2984, 0.5677], ["O", 0.6272, 0.6633, 0.5667], ["O", 0.4188, 0.627, 0.4076], ["Al", 0.3463, 0.1904, 0.4214], ["O", 0.2579, 0.4544, 0.425], ["O", 0.7699, 0.5144, 0.1845], ["Al", 0.1158, 0.5111, 0.9262], ["Al", 0.1301, 0.399, 0.3389], ["In", 0.3606, 0.1454, 0.9645], ["O", 0.4099, 0.6312, 0.8718], ["O", 0.7413, 0.8019, 0.052], ["O", 0.71, 0.2885, 0.404], ["O", 0.7589, 0.9163, 0.2796], ["O", 0.094, 0.1452, 0.1943], ["O", 0.0383, 0.8368, 0.6317]]}, "run_times": ["r²SCAN and HSE06 on the channel's crystal in our DFT code (4 atoms): 11 s on 16 vCPUs (Intel Xeon).", "melt and quench of the insulator on the channel with PET-MAD, 10 runs (302 atoms): 1,565 to 1,977 s each on 16 vCPUs (AMD EPYC).", "r²SCAN relaxation of the stack in our DFT code, 10 runs (392 atoms): 258 to 489 s each on 16 vCPUs (AMD EPYC, Intel Xeon).", "melt, quench and vibrations of the glass with PET-MAD, on its energy's gradient, 6 runs (125 atoms): 4,369 to 4,657 s each on 4 vCPUs (AMD EPYC).", "r²SCAN relaxation of the glass in our DFT code, 6 runs (125 atoms): 90 to 124 s each on 16 vCPUs (AMD EPYC, Intel Xeon).", "levels of the glass in our DFT code, once with HSE06 and twice with dielectric-dependent PBE0, 6 runs (125 atoms): 134 to 302 s each on 16 vCPUs (AMD EPYC)."]}